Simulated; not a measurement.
{"formula": "CuGa2AsSe2", "space_group": "I-4m2", "property": "point defect", "of": {"defect": "interstitial H"}, "method": {"name": "HSE06 supercell at one k-point, with the atoms held where r²SCAN left them after a search in PBEsol, and corrected for its size", "program": "VASP 6.6.1, with our DFT code for the band gap and the permittivities, and pydefect 0.10.1 for the correction", "known_error": "Hydrogen's levels were 0.09 eV from measured ones on average in eight semiconductors."}, "notes": ["A shallow level's depth isn't the hybrid's own, since the model takes its mass and permittivity from the study in r²SCAN.", "The remaining notes are on the crystal's structure and ground state.", "r²SCAN puts Cu's and Ag's filled d levels too high, so such a compound's gap is typically 0.6 to 1.1 eV too narrow, and can close."], "caution": "Some of these results are doubtful; see the notes after them.", "structure": {"cell": {"a": 3.963, "c": 16.921}, "sites": [["Cu", "2a", 0, 0, 0], ["Ga", "4e", 0, 0, 0.3337], ["As", "2c", 0, 0.5, 0.25], ["Se", "4f", 0, 0.5, 0.5803]], "relaxed_in": "r²SCAN", "starting_structure": "a calculated one, made by putting other elements into a structure from the Materials Project or the Crystallography Open Database and relaxing it with the learned potential PET-OMat"}, "values": {"host_band_gap_eV": 0.89, "stable_charges": [1, 0], "transition_levels": [{"charges": "+1/0", "above_valence_band_eV": 0.89, "below_conduction_band_eV": 0.0, "kind": "shallow donor"}]}, "ground_state": {"method": "r²SCAN", "program": "our DFT code", "energy_above_hull_meV_per_atom": 12, "magnetic_order": "none"}, "notes_on_the_results": {"notes": ["Charges from +1 to −1 were calculated, in a supercell of 54 atoms whose images lie 11.9 Å apart. There, at one mean-value k-point, away from Γ, VASP relaxed twelve defect structures with PBEsol, and then, with r²SCAN, the best at each charge that the defect held. A relaxation stops, often at its first step in the second functional, once it is predicted to gain under 4 meV more in the first or 8 meV in the second, and that gain is counted. One that runs out of steps may have up to 50 meV left. The size correction (after Kumagai and Oba) uses a static permittivity of 11.2 to 12.2 by axis, from our DFT code's perturbation theory with r²SCAN. That functional gives this crystal a direct gap of only 0.19 eV, so the permittivity is a rough one, from a coarse k-mesh that avoids the points of high symmetry.", "VASP then ran HSE06 on two of the defect's structures and on the perfect cell, with the atoms held. Those are the states that were stable in r²SCAN or might become so, and the hybrid hasn't tested any other charge. The valence-band top is the perfect cell's highest level, moved by r²SCAN's step from its k-point to the true top, and the gap of 0.9 eV is HSE06's by our DFT code.", "As the Fermi level rises through the gap, the defect's charge goes from +1 to 0. (+1/0) is shallow: no deeper state of its electron was found, and a hydrogen-like model with a calculated band mass of 0.086 free-electron masses binds it by under 0.01 eV. No negative state was found to be stable in the gap (though the crossing (+1/−1) lies only 0.03 eV inside the conduction band).", "Counting from the valence-band top, the study from r²SCAN's energies, in the same gap, has (+1/−1) at 0.83 eV.", "At a charge of +1, it has 1 Se at 1.55 Å and 1 Cu at 1.79 Å.", "Only its likeliest places were calculated, so a lower one may have been missed. With so narrow a gap in r²SCAN the bands are far from parabolic, so the band mass is rough, and so is a shallow level's depth. Only the nearest neighbours are listed, so longer bonds may be left out."]}, "run_times": {"this_property": ["Our DFT code, r²SCAN single point (6 atoms, 64 k-points): 6 s on 4 vCPUs (AMD EPYC).", "Our DFT code, HSE06 single point with band energies, 2 runs (6 atoms, 147 k-points): 45 s (bands at 1 k-point) and 72 s (bands at 3 k-points) on 16 vCPUs (AMD EPYC).", "Our DFT code, HSE06 single point (6 atoms, 147 k-points): 40 s on 16 vCPUs (AMD EPYC).", "Our DFT code, r²SCAN single point with band energies (6 atoms, 144 k-points, bands at 4 k-points): 8 s on 4 vCPUs (AMD EPYC).", "Our DFT code, r²SCAN DFPT permittivity and Born charges with their ground state (6 atoms, 64 k-points): 4.4 min on 4 vCPUs (AMD EPYC).", "Our DFT code, r²SCAN DFPT Γ-point phonons with their ground state (6 atoms, 64 k-points): 14 min on 4 vCPUs (AMD EPYC).", "pydefect, finite-size charge corrections, 14 runs: 2 to 3 s each on 4 vCPUs, summing to 29 s.", "Its runs, timed or not, include those on the perfect crystal, and the semilocal search for the defect's structures."]}}